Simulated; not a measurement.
{"formula": "GaAs", "space_group": "F-43m", "property": "the elastic constants, and the bulk, shear and Young's moduli", "method": {"name": "small strains, starting from the crystal as relaxed in r²SCAN+D3", "program": "our DFT code", "run_in": "r²SCAN+D3", "as_run": ["Our DFT code strained the relaxed crystal, in r²SCAN+D3."], "in_general": "The cell is strained slightly along each independent direction, its atoms are relaxed, and the elastic constants are read from the stresses, in the ground state's own method and magnetic order. The moduli are Hill's means for a dense polycrystal at 0 K. They say how a perfect crystal gives at first, and nothing of when it yields or breaks. Our DFT code, VASP or ABINIT gives the forces and stresses, and our own scripts fit the constants to them. Outside our DFT code they also relax the atoms, and they correct VASP's stress for its cutoff."}, "notes": ["Our DFT code strained the relaxed crystal, in r²SCAN+D3."], "values": {"bulk_modulus_in_GPa": 75, "shear_modulus_in_GPa": 49, "Young's_modulus_in_GPa": 120}, "structure": {"cell": {"a": 5.639}, "sites": [["Ga", "4a", 0, 0, 0], ["As", "4c", 0.25, 0.25, 0.25]], "relaxed_in": "r²SCAN+D3", "starting_structure": "a measured one from the Crystallography Open Database"}, "notes_on_the_results": {"notes": ["Elastic constants in GPa (atoms relaxed under strains of about 1%): C₁₁ = 120, C₁₂ = 52.7, C₄₄ = 61.9.", "A polycrystal, by Hill's mean: bulk modulus 75.2 GPa, shear modulus 48.5 GPa, Young's modulus 120 GPa, Poisson's ratio 0.23."]}, "run_times": {"this_calculation": ["Our DFT code, r²SCAN+D3 relaxation in a fixed cell for the elastic constants, 2 runs (2 atoms, 432 k-points, 3 steps): 10 to 24 s each on 4 vCPUs (Intel Xeon)."]}}